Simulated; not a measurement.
{"material": "amorphous SiO₂/largely crystalline HfO₂ with an oxide layer of 75% Ga and 25% Ti", "family": "dipole layers between amorphous silica and largely crystalline hafnia", "design": {"dopant": "Ga", "codopant": "Ti", "share": 25}, "added_cations_1e14_per_cm2": {"Ga": 5.44, "Ti": 1.81}, "method": "Learned potentials made this structure. NEP89 quenched the two films, and PET-MAD relaxed them, and then, with every mass set to 25 u, melted the middle of the stack at 5000 K, held it at 3200 K for 4.5 ps, cooled it to 1400 K in 9 ps and then to 100 K, and relaxed it. r²SCAN at 500 eV (PAW, Γ point, dipole correction) then relaxed it for up to 12 steps, towards 0.12 eV/Å. Atoms tagged 0 stayed where the potentials put them, and those tagged 2 moved as one body. The undoped stacks' and crystalline oxides' values were calculated beforehand in the DFT code, with the same PAW files. A threshold shift is the vacuum step of a blank, which is the same stack with a layer of HfO₂, less this stack's.", "check_against_measurements": "This method missed its check: for six elements, differences between mean shifts were 0.32 V off, where 0.25 was allowed and predicting no change gives 0.44. That supports a large change's direction, and not its size. The other quantities are unchecked. No measured shift was compared for Ga. Measured with Ti alone, in other stacks: about +0.25 V for 1 nm of its oxide (Maeng et al., Applied Physics Letters 96, 082905, 2010).", "limits": "There is no silicon channel, gate metal or fixed charge, and the layer was put at the interface by hand. The potentials have no explicit long-range electrostatics. PET-MAD's energies favour large dipoles more than r²SCAN's do, so it probably exaggerates differences between layers. The slab's free faces can set its gap. The melt's height is fixed by an assumed volume for each oxide, which the added thickness mostly repeats.", "note": "This is one small glass. Its step scatters from glass to glass by 0.6 to 1.2 V, depending on the layer, so only the mean of many is a prediction. A state's shares are as the DFT code divides it among the atoms, and another division would give other shares.", "zero_of_the_shifts": "The blank only adds HfO₂ to HfO₂, which should shift nothing, yet its vacuum step lies 0.26 ± 0.05 V from that of the stack with no layer, for an unknown cause. So the zero of these shifts is unsure by about that much, and those from the blank were mostly more negative than the measured ones.", "threshold_shift_of_all_cells_V": {"mean": 0.077, "standard_error": 0.066, "cells": 128, "mean_from_the_stack_with_no_layer": 0.342}, "r2SCAN": {"vacuum_step_hafnia_less_silica_eV": -1.972, "slab_gap_eV": 3.613, "highest_filled_state_shares": {"O": 0.96, "Si": 0.02, "Hf": 0.01, "Ga": 0.01, "Ti": 0.0}, "lowest_empty_state_shares": {"O": 0.25, "Si": 0.0, "Hf": 0.11, "Ga": 0.02, "Ti": 0.62}, "threshold_shift_V": 0.345, "largest_force_left_eV_per_angstrom": 0.113, "dopants": {"Ga": {"effective_coordination_number": 4.35, "oxygen_bond_angstrom": 1.882, "share_of_its_oxygens_on_Si": 0.54, "share_of_its_oxygens_on_Hf": 0.67}, "Ti": {"effective_coordination_number": 4.32, "oxygen_bond_angstrom": 1.842, "share_of_its_oxygens_on_Si": 0.22, "share_of_its_oxygens_on_Hf": 0.89}}, "Si_O_Si_bridges": 38, "oxygens_on_one_Si": 20, "O_O_bonds": 0}, "structure_from_the_learned_potentials": {"cell_angstrom": [10.5, 10.5, 29.0], "elements": "O O O Si O Si Si Si O O O O O O Si O Si Si O O O O O O Si O Si O O Si Si Si O Si O O O Si Si O O O O O O O O Si O O O Si O Si O O O O O O Si O Si O Si O Si O Si O Si O O O O O O O Hf O O O O O O Hf Hf Hf O Hf O Hf O O Hf O O O O O O O O O O Hf O O Hf O O O O Hf O Hf Hf O O O O Hf O Hf O O Hf O O O Hf Hf O O Hf Hf Hf Hf O Hf Hf O O Hf O O Ga O Ga O O Ga O Ti Ti O O Ga O O Ga O O Ga O", "tags": "101000111111111001111000110001010101111100111011101011100000001001110000112112112122122211111222121211211222112211112222212112211111212222212221111111111111111111111", "positions_angstrom": [[6.085, 6.18, 15.116], [4.009, 0.845, 5.924], [9.764, 5.622, 10.71], [4.506, 9.771, 6.039], [3.148, 3.468, 6.391], [2.521, 4.906, 6.988], [3.465, 5.094, 9.942], [8.616, 4.728, 9.951], [9.253, 9.297, 12.877], [0.818, 7.709, 10.196], [2.293, 6.991, 15.323], [9.353, 2.692, 14.38], [1.915, 5.218, 10.397], [1.214, 6.403, 12.47], [4.734, 3.535, 14.196], [4.399, 2.02, 8.284], [7.486, 9.611, 6.23], [4.233, 2.228, 9.932], [4.361, 8.227, 16.185], [2.803, 1.855, 10.609], [8.94, 8.787, 10.259], [7.993, 0.663, 6.089], [10.472, 0.589, 6.474], [8.596, 8.468, 5.816], [5.596, 0.0, 11.356], [7.166, 5.45, 9.839], [9.773, 7.464, 6.372], [3.448, 8.718, 5.328], [9.188, 4.302, 8.501], [1.409, 1.874, 11.469], [3.411, 1.947, 6.987], [10.276, 8.621, 9.325], [0.634, 7.739, 5.482], [0.764, 6.241, 10.92], [2.069, 1.305, 7.645], [0.993, 2.981, 12.668], [1.592, 0.566, 12.409], [8.54, 9.795, 11.516], [4.609, 8.956, 14.667], [6.186, 3.08, 14.761], [2.666, 6.396, 6.28], [0.243, 10.16, 8.869], [8.913, 0.738, 10.932], [4.325, 3.784, 10.252], [8.252, 4.988, 15.955], [9.349, 5.873, 6.299], [5.537, 9.714, 9.961], [0.424, 2.939, 14.193], [0.356, 2.153, 10.266], [8.902, 1.745, 8.367], [5.411, 1.532, 10.809], [9.834, 4.478, 7.013], [4.443, 6.164, 10.647], [7.356, 6.308, 16.159], [4.922, 4.68, 13.065], [1.863, 9.152, 7.168], [10.144, 7.732, 7.949], [6.03, 9.548, 5.458], [9.42, 3.087, 6.208], [0.948, 4.583, 7.162], [9.185, 1.55, 6.767], [3.348, 5.159, 8.345], [6.011, 6.526, 10.293], [7.209, 9.273, 7.793], [2.166, 7.961, 6.054], [3.788, 2.28, 13.847], [9.269, 1.958, 9.967], [0.968, 4.378, 14.883], [1.078, 0.036, 7.529], [4.611, 9.432, 7.637], [5.838, 8.989, 8.591], [5.655, 7.423, 8.98], [5.764, 4.455, 19.831], [6.257, 9.435, 17.821], [1.698, 4.378, 23.62], [3.147, 0.788, 19.748], [0.978, 10.376, 17.608], [4.137, 0.869, 23.67], [9.55, 8.784, 14.733], [8.326, 3.914, 19.464], [1.733, 2.632, 21.663], [9.826, 6.05, 18.918], [1.697, 0.878, 23.616], [6.95, 7.873, 23.621], [0.653, 9.892, 15.095], [5.574, 4.373, 22.147], [0.326, 4.375, 22.144], [8.243, 6.122, 23.244], [1.211, 2.595, 18.036], [9.816, 2.511, 19.037], [3.423, 6.677, 19.359], [1.484, 5.872, 19.501], [3.734, 3.232, 18.044], [4.14, 4.371, 23.671], [5.574, 0.871, 22.148], [9.387, 0.874, 23.672], [4.656, 6.013, 17.384], [1.735, 9.623, 21.662], [6.002, 9.733, 14.786], [9.39, 4.373, 23.67], [10.013, 6.866, 14.447], [0.505, 4.064, 20.032], [9.706, 2.626, 21.854], [2.989, 8.973, 18.151], [3.01, 4.433, 20.158], [8.241, 9.621, 23.246], [9.711, 9.626, 21.857], [4.458, 2.621, 21.857], [1.77, 9.958, 19.472], [5.815, 0.842, 20.035], [6.984, 6.124, 21.661], [9.709, 6.124, 21.851], [0.838, 7.981, 19.832], [2.362, 2.575, 19.67], [5.807, 8.075, 19.982], [7.923, 5.94, 19.53], [8.24, 2.623, 23.247], [4.459, 9.62, 21.854], [6.986, 9.618, 21.663], [6.949, 4.375, 23.617], [1.699, 7.872, 23.614], [6.696, 2.542, 19.357], [1.735, 6.12, 21.658], [1.989, 8.91, 16.306], [4.488, 10.151, 12.468], [4.46, 6.121, 21.854], [0.323, 0.877, 22.147], [9.408, 2.207, 17.087], [8.479, 8.238, 19.39], [0.503, 1.068, 20.028], [4.687, 7.885, 18.292], [2.226, 3.6, 16.569], [9.391, 7.872, 23.667], [0.233, 7.979, 16.83], [0.326, 7.872, 22.142], [5.578, 7.871, 22.147], [2.99, 6.12, 23.243], [2.989, 2.623, 23.245], [4.139, 7.87, 23.671], [7.872, 3.07, 15.79], [2.991, 9.62, 23.245], [6.983, 2.622, 21.664], [6.946, 0.872, 23.617], [7.157, 9.801, 19.599], [8.711, 10.329, 15.916], [6.762, 2.633, 17.448], [7.079, 9.53, 16.211], [8.289, 1.108, 19.402], [4.16, 6.31, 15.574], [1.184, 2.026, 15.376], [3.799, 4.398, 15.362], [9.99, 7.848, 18.445], [3.246, 9.884, 14.759], [1.056, 6.141, 14.227], [4.213, 4.889, 18.828], [7.097, 6.368, 17.798], [4.425, 7.574, 13.797], [5.627, 6.336, 13.123], [8.464, 3.244, 10.585], [6.544, 7.038, 11.748], [10.446, 0.812, 16.317], [1.928, 5.204, 17.65], [7.944, 7.824, 15.838], [3.183, 0.633, 13.306], [7.005, 10.011, 11.964]]}, "structure_after_r2SCAN": {"cell_angstrom": [10.5, 10.5, 29.0], "elements": "O O O Si O Si Si Si O O O O O O Si O Si Si O O O O O O Si O Si O O Si Si Si O Si O O O Si Si O O O O O O O O Si O O O Si O Si O O O O O O Si O Si O Si O Si O Si O Si O O O O O O O Hf O O O O O O Hf Hf Hf O Hf O Hf O O Hf O O O O O O O O O O Hf O O Hf O O O O Hf O Hf Hf O O O O Hf O Hf O O Hf O O O Hf Hf O O Hf Hf Hf Hf O Hf Hf O O Hf O O Ga O Ga O O Ga O Ti Ti O O Ga O O Ga O O Ga O", "tags": "101000111111111001111000110001010101111100111011101011100000001001110000112112112122122211111222121211211222112211112222212112211111212222212221111111111111111111111", "positions_angstrom": [[5.97, 6.281, 14.942], [4.009, 0.845, 5.924], [9.773, 5.622, 10.698], [4.506, 9.771, 6.039], [3.148, 3.468, 6.391], [2.521, 4.906, 6.988], [3.483, 5.116, 9.937], [8.619, 4.734, 9.947], [9.233, 9.311, 12.8], [0.815, 7.724, 10.176], [2.157, 7.138, 15.202], [9.232, 2.78, 14.166], [1.928, 5.221, 10.384], [1.215, 6.436, 12.42], [4.608, 3.642, 14.023], [4.399, 2.02, 8.284], [7.486, 9.611, 6.23], [4.246, 2.275, 9.909], [4.26, 8.365, 15.949], [2.793, 1.963, 10.555], [8.908, 8.805, 10.207], [7.993, 0.663, 6.089], [10.472, 0.589, 6.474], [8.596, 8.468, 5.816], [5.573, 0.01, 11.338], [7.173, 5.458, 9.841], [9.773, 7.464, 6.372], [3.448, 8.718, 5.328], [9.188, 4.302, 8.501], [1.369, 1.964, 11.343], [3.411, 1.947, 6.987], [10.265, 8.631, 9.31], [0.634, 7.739, 5.482], [0.77, 6.251, 10.875], [2.069, 1.305, 7.645], [0.927, 3.068, 12.52], [1.514, 0.628, 12.244], [8.532, 9.825, 11.456], [4.512, 9.09, 14.378], [6.06, 3.173, 14.571], [2.666, 6.396, 6.28], [0.243, 10.16, 8.869], [8.98, 0.764, 10.918], [4.394, 3.828, 10.219], [8.14, 5.093, 15.776], [9.349, 5.873, 6.299], [5.494, 9.71, 9.957], [0.305, 3.02, 14.017], [0.351, 2.236, 10.125], [8.902, 1.745, 8.367], [5.368, 1.54, 10.822], [9.834, 4.478, 7.013], [4.443, 6.208, 10.635], [7.231, 6.403, 15.986], [4.812, 4.762, 12.887], [1.863, 9.152, 7.168], [10.144, 7.732, 7.949], [6.03, 9.548, 5.458], [9.42, 3.087, 6.208], [0.948, 4.583, 7.162], [9.185, 1.55, 6.767], [3.348, 5.159, 8.345], [6.023, 6.539, 10.279], [7.209, 9.273, 7.793], [2.166, 7.961, 6.054], [3.656, 2.383, 13.701], [9.261, 1.992, 9.941], [0.813, 4.451, 14.739], [1.078, 0.036, 7.529], [4.611, 9.432, 7.637], [5.838, 8.989, 8.591], [5.655, 7.423, 8.98], [5.602, 4.596, 19.627], [6.112, 9.589, 17.599], [1.536, 4.552, 23.381], [2.99, 0.965, 19.564], [0.848, 10.512, 17.406], [3.974, 1.043, 23.431], [9.482, 8.829, 14.662], [8.186, 4.081, 19.252], [1.571, 2.806, 21.424], [9.686, 6.226, 18.681], [1.534, 1.052, 23.377], [6.787, 8.047, 23.382], [0.568, 10.0, 14.899], [5.412, 4.546, 21.908], [0.164, 4.549, 21.905], [8.08, 6.296, 23.005], [1.066, 2.731, 17.812], [9.666, 2.665, 18.802], [3.263, 6.844, 19.109], [1.346, 6.036, 19.245], [3.604, 3.367, 17.841], [3.977, 4.545, 23.432], [5.412, 1.045, 21.909], [9.225, 1.048, 23.433], [4.501, 6.147, 17.169], [1.573, 9.797, 21.423], [5.935, 9.8, 14.56], [9.228, 4.547, 23.431], [9.857, 6.908, 14.272], [0.364, 4.23, 19.789], [9.544, 2.8, 21.615], [2.892, 9.163, 17.944], [2.86, 4.609, 19.937], [8.078, 9.795, 23.007], [9.548, 9.8, 21.618], [4.295, 2.795, 21.618], [1.638, 10.123, 19.246], [5.662, 1.012, 19.796], [6.822, 6.298, 21.422], [9.546, 6.298, 21.612], [0.685, 8.157, 19.591], [2.211, 2.745, 19.45], [5.644, 8.252, 19.756], [7.808, 6.097, 19.326], [8.077, 2.797, 23.008], [4.297, 9.794, 21.615], [6.823, 9.792, 21.424], [6.787, 4.549, 23.378], [1.536, 8.046, 23.375], [6.543, 2.712, 19.13], [1.573, 6.294, 21.419], [1.922, 9.066, 16.099], [4.45, 10.162, 12.466], [4.297, 6.295, 21.615], [0.161, 1.051, 21.908], [9.274, 2.322, 16.858], [8.33, 8.414, 19.164], [0.346, 1.233, 19.796], [4.556, 8.038, 18.05], [2.101, 3.706, 16.362], [9.228, 8.045, 23.428], [0.1, 8.129, 16.6], [0.164, 8.046, 21.903], [5.415, 8.044, 21.908], [2.828, 6.294, 23.004], [2.827, 2.797, 23.006], [3.977, 8.044, 23.432], [7.751, 3.184, 15.572], [2.828, 9.794, 23.006], [6.82, 2.796, 21.425], [6.784, 1.046, 23.378], [7.003, 9.974, 19.366], [8.608, 10.419, 15.767], [6.645, 2.784, 17.23], [6.963, 9.636, 16.004], [8.138, 1.276, 19.179], [4.028, 6.457, 15.363], [1.074, 2.104, 15.18], [3.671, 4.53, 15.164], [9.841, 8.028, 18.213], [3.148, 10.02, 14.6], [0.926, 6.228, 14.151], [4.068, 5.034, 18.607], [6.937, 6.468, 17.615], [4.29, 7.647, 13.605], [5.534, 6.405, 13.0], [8.449, 3.255, 10.59], [6.553, 7.109, 11.705], [10.317, 0.917, 16.099], [1.779, 5.318, 17.42], [7.826, 7.916, 15.708], [3.079, 0.738, 13.156], [7.004, 10.082, 11.908]]}, "run_times": ["melt and quench of 2 cells with the learned potential PET-MAD, 64 runs (165 atoms): 2,139 to 5,651 s each on 4 vCPUs (AMD EPYC, Intel Xeon).", "r²SCAN relaxation, 128 runs (165 atoms): 107 to 778 s each on 16 vCPUs (AMD EPYC, Intel Xeon).", "HSE06 single point, 4 runs (165 atoms): 545 to 797 s each on 16 vCPUs (AMD EPYC)."]}